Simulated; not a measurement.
{"series": "Al(CH3CH(CH2)CH3)(CH2CHCH2)* (CH3CH(CH2)CH3 is isobutyl, C4H9), on the clean faces of conductors", "what_changes": "the face", "about": "These values are gathered from the members' own records, and the series may have further members that aren't given here. A pair of members is compared in the methods that have both. The methods disagree on it if two put it in opposite orders, each by more than any stated margin, and it's otherwise too close to tell if one is within that margin. Signs are counted likewise. A percentage is null where the mean size is within the margin. Agreement between methods doesn't show that they're right.", "quantities": [{"quantity": "the energy of Al(solid) + 7 CH4(g) → Al(CH3CH(CH2)CH3)(CH2CHCH2)* + 7 H2(g), in eV", "methods_and_checks": ["Plane-wave PAW DFT. rev-vdW-DF2 made the structures and vibrations, from starts that learned potentials proposed, and r²SCAN+rVV10, optB88-vdW and RPBE are single points on those structures. optB88-vdW is close kin to rev-vdW-DF2, so their agreement shows little, and RPBE has no dispersion, so it binds large fragments too weakly. A star marks what is adsorbed. Each fragment is alone in its cell on a clean face, where a film that grows is crowded and rough. Energies are electronic, with no zero-point energy unless they say so. Against 9 binding energies of H, O and small molecules on Ru, Rh and Ir, derived from measurements, the mean absolute error was 0.33 eV (29% of the mean size) in rev-vdW-DF2, 0.49 (43%) in r²SCAN+rVV10, 0.33 (29%) in optB88-vdW and 0.29 (25%) in RPBE. In rev-vdW-DF2, all of them were too strong. RPBE's error is mostly that of NH₃ and two alkanes, which it binds too weakly or not at all. In rev-vdW-DF2, 7 differences between them of over 0.2 eV (0.61 on average) were 25% off, and 100% had the right sign. So rev-vdW-DF2 missed our pass mark (0.2 eV and 25%, with differences under 50% off and 85% right in sign). Trends between faces are barely tested. No measured case had a halogen, a precursor or a large ligand, or was on Mo or a compound. In all 26 whole reactions that were checked against tabulated enthalpies (of metal halides, carbonyls and RuO₄), all four methods put the way from the gaseous precursor to the film too far uphill, by a mean 1.6 to 1.9 eV a molecule (47% to 57% of the mean size). Their spread doesn't show this error, and how it's shared among the steps is unknown."], "members": [{"member": "CoAl(110)", "rev-vdW-DF2": 3.05, "r²SCAN+rVV10": 3.4, "optB88-vdW": 3.01, "RPBE": 5.32}, {"member": "IrAl(110)", "rev-vdW-DF2": 2.96, "r²SCAN+rVV10": 3.27, "optB88-vdW": 2.88, "RPBE": 5.28}, {"member": "NiAl(100)", "rev-vdW-DF2": 3.35, "r²SCAN+rVV10": 3.9, "optB88-vdW": 3.1, "RPBE": 5.38}, {"member": "NiAl(110)", "rev-vdW-DF2": 4.32, "r²SCAN+rVV10": 4.84, "optB88-vdW": 4.08, "RPBE": 6.42}, {"member": "Ni₂Al₃(10-11)", "rev-vdW-DF2": 3.95, "r²SCAN+rVV10": 4.52, "optB88-vdW": 3.71, "RPBE": 5.95}, {"member": "RhAl(110)", "rev-vdW-DF2": 3.45, "r²SCAN+rVV10": 3.93, "optB88-vdW": 3.26, "RPBE": 5.68}], "agreement": {"margin": 0.05, "all methods but RPBE": {"on_each_member's_sign": {"agree": 6, "disagree": 0}, "on_each_pair's_order": {"agree": 14, "disagree": 0, "too_close_to_tell": 1}}, "all methods": {"on_each_member's_sign": {"agree": 6, "disagree": 0}, "on_each_pair's_order": {"agree": 13, "disagree": 0, "too_close_to_tell": 2}}, "r²SCAN+rVV10 against rev-vdW-DF2": {"on_each_member's_sign": {"agree": 6, "disagree": 0}, "on_each_pair's_order": {"agree": 14, "disagree": 0, "too_close_to_tell": 1}, "mean_difference": 0.463, "mean_absolute_difference_as_percent_of_the_mean_size": 13.2, "mean_absolute_difference_in_changes_between_members_as_percent_of_their_mean_size": 20.2}, "optB88-vdW against rev-vdW-DF2": {"on_each_member's_sign": {"agree": 6, "disagree": 0}, "on_each_pair's_order": {"agree": 15, "disagree": 0}, "mean_difference": -0.173, "mean_absolute_difference_as_percent_of_the_mean_size": 4.9, "mean_absolute_difference_in_changes_between_members_as_percent_of_their_mean_size": 16.5}, "RPBE against rev-vdW-DF2": {"on_each_member's_sign": {"agree": 6, "disagree": 0}, "on_each_pair's_order": {"agree": 14, "disagree": 0, "too_close_to_tell": 1}, "mean_difference": 2.16, "mean_absolute_difference_as_percent_of_the_mean_size": 61.4, "mean_absolute_difference_in_changes_between_members_as_percent_of_their_mean_size": 25.5}}}]}